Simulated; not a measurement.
{"formula": "CdGe2Br6", "space_group": "C2/m", "property": "one free layer's structure and bands, and the energy to peel it off the crystal", "method": {"name": "r²SCAN+rVV10, with HSE06 for the gap that is marked so", "program": "dft", "known_error": "In our tests its exfoliation energies lay within the wide scatter of measurements for three crystals and 35% under the one measurement for a fourth, the gaps of 11 monolayers were on average a fifth narrower than tunnelling spectra give on a substrate (which itself narrows them), and the ionisation energies of three dichalcogenides were within 0.15 eV of the usual values on a substrate, so that with the narrow gaps their affinities came out 0.4 to 0.6 eV too large, while wide-gap BN's ionisation energy was 1.5 eV too small. Those tests were all without HSE06."}, "notes": ["Here k is in the reciprocal vectors of the layer's cell.", "The layer's values leave out spin–orbit coupling.", "The shortest contact between the crystal's layers is Br–Br.", "The layer was relaxed with about 14 Å of vacuum between its images, keeping its symmetry, and wasn't tested for distortions or unstable vibrations. Its cell is converged to about 0.3% by its stress, with any steps made between relaxations in fixed cells.", "The space group and the ground state are the bulk crystal's, as are the sizes of the errors in the later notes, though their warnings about the method hold for the layer too.", "The remaining notes are on the crystal's structure and ground state.", "The gap of a halide in r²SCAN+rVV10 is typically 25 to 35% too narrow, by our tests."], "caution": "Some of these results are doubtful; see the notes after them.", "structure": {"free_layer": {"layer_group_in_its_standard_setting": "c2/m11", "cell": {"a": 3.985, "b": 10.567, "gamma": 100.87}, "columns": ["element", "x", "y", "height_Å"], "atoms": [["Cd", 0.0, 0.0, 0.0], ["Ge", 0.3328, 0.6656, -0.005], ["Ge", 0.6672, 0.3344, 0.005], ["Br", 0.2223, 0.4447, -1.625], ["Br", 0.8896, 0.7792, -1.598], ["Br", 0.5546, 0.1091, -1.576], ["Br", 0.4454, 0.8909, 1.576], ["Br", 0.1104, 0.2208, 1.598], ["Br", 0.7777, 0.5553, 1.625]], "relaxed_in": "r²SCAN+rVV10"}, "bulk_crystal": {"cell": {"a": 14.396, "b": 3.985, "c": 9.364, "beta": 103.65}, "sites": [["Cd", "2a", 0, 0, 0], ["Ge", "4i", 0.333, 0, 0.6653], ["Br", "4i", 0.0263, 0, 0.3052], ["Br", "4i", 0.3079, 0, 0.3591], ["Br", "4i", 0.3622, 0, 0.9741]], "relaxed_in": "r²SCAN+rVV10", "starting_structure": "a calculated one from the Alexandria database"}}, "values": {"exfoliation_energy_meV_per_Å2": 12.5, "exfoliation_energy_meV_per_atom": 57, "layer_band_gap_eV": 2.96, "layer_gap_is_direct": false, "layer_least_direct_gap_eV": 3.3, "layer_valence_top_at": "a point near k = (0.13, 0.43)", "layer_conduction_bottom_at": "Γ", "layer_band_gap_hse06_eV": 3.45, "layer_ionisation_energy_eV": 6.66, "layer_electron_affinity_eV": 3.7, "layer_magnetic_order": "none", "layer_thickness_between_outermost_nuclei_Å": 3.25, "layer_strain_when_freed_percent": 0.0, "layer_spacing_in_the_crystal_Å": 6.31, "shortest_contact_between_layers_Å": 3.85}, "ground_state": {"method": "r²SCAN+rVV10", "program": "dft", "energy_above_hull_meV_per_atom": 13, "magnetic_order": "none"}, "notes_on_the_results": {"notes": ["Where the edges lie is less sure than the gap, since other valleys may come close.", "In HSE06, by the DFT code, at the same positions and without spin–orbit coupling, the layer's gap is 3.45 eV, indirect by 0.37 eV. The crystal's gap in HSE06 is 3.23 eV."]}, "run_times": {"this_property": ["r²SCAN+rVV10 single point, 8 runs (9 atoms): from 10 s (18 k-points, cell with vacuum) to 23 s (90 k-points) on 4 vCPUs (Intel Xeon), summing to 2.3 min.", "r²SCAN+rVV10 single point (9 atoms, 90 k-points): 4 s on 16 vCPUs (AMD EPYC).", "r²SCAN+rVV10 relaxation in a fixed cell, 3 runs (9 atoms, 18 k-points, cell with vacuum, 4 steps): 7 to 15 s each on 16 vCPUs, summing to 30 s.", "r²SCAN+rVV10 single point with band energies, 3 runs (9 atoms, 18 k-points, cell with vacuum): from 13 s (bands at 73 k-points) to 18 s (bands at 50 k-points) on 16 vCPUs, summing to 48 s.", "HSE06 single point with band energies (9 atoms, 20 k-points, bands at 2 k-points): 32 s on 32 vCPUs (Intel Xeon).", "HSE06 single point with band energies (9 atoms, 36 k-points, bands at 4 k-points): 23 s on 16 vCPUs (Intel Xeon).", "Together these used 54 vCPU-minutes."]}}